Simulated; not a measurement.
{"formula": "MnTeSe", "space_group": "F-43m", "property": "electric field gradients and quadrupole couplings", "method": {"name": "r²SCAN", "program": "dft", "known_error": "In our tests on 74 crystals, none a known magnet or with a U, 83 quadrupole couplings lay typically 10% from the measured ones, but small ones can be far off, and in four salts with nearly degenerate d orbitals Fe's Mössbauer splittings were mostly 1.6 to 3 times too large."}, "notes": ["The gradients are for atoms at rest. Vzz is the tensor's principal value of largest size. A coupling is the size of eQVzz/h, for the isotope's tabulated quadrupole moment Q (Stone, IAEA, INDC(NDS)-0833, 2021).", "Spin–orbit coupling is left out, which can move the gradients at and beside Te. In our tests it moved some heavy elements' by next to nothing, and Bi's in Bi₂Se₃ by over half.", "The gradients are those of the magnetic state, whose order, uneven filling of the orbitals or slight distortion can give a site a gradient or an asymmetry that the structure's symmetry forbids. Where it makes a site's atoms differ, the largest is given. An NQR line leaves out the hyperfine field of that order, which would split it.", "The remaining notes are on the crystal's structure and ground state.", "r²SCAN can give a metal moments that are too large, or that the real one lacks, and can choose the wrong order.", "r²SCAN's large moments on Mn made several metals' volumes over 5% too large in our tests."], "caution": "Some of these results are doubtful; see the notes after them.", "structure": {"cell": {"a": 10.592}, "sites": [["Mn", "16e", 0.1134, 0.1134, 0.1134], ["Te", "16e", 0.3699, 0.3699, 0.3699], ["Se", "16e", 0.879, 0.879, 0.879]], "relaxed_in": "r²SCAN", "starting_structure": "a calculated one from the Open Quantum Materials Database"}, "values": {"sites": {"Mn": {"Vzz_1e21_V_per_m2": -0.9, "asymmetry": 0.75, "Vzz_axis": "at 41° to its shortest bond (to Se)", "isotope": "55Mn", "quadrupole_coupling_size_MHz": 7.19, "highest_NQR_line_MHz": 1.98}, "Te": {"Vzz_1e21_V_per_m2": 3.32, "asymmetry": 0.21}, "Se": {"Vzz_1e21_V_per_m2": -4.19, "asymmetry": 0.11}}}, "ground_state": {"method": "r²SCAN", "program": "dft", "energy_above_hull_meV_per_atom": 83, "magnetic_order": "antiferromagnetic"}, "notes_on_the_results": {"notes": ["By Löwdin's projections, Mn's d orbitals hold 5.49 electrons, and dxy + dx²−y² − (dxz + dyz)/2 − dz² is −0.03, with z along the axis of Vzz. These counts move charge from anions to cations, so they compare only between sites with like neighbours, and to about 0.03 electron. A positive imbalance makes Vzz more positive, but uneven p orbitals, which aren't counted, often outweigh it.", "At Te and Se, a coarser mesh of k-points may change the gradient by up to a quarter, or by 0.04 × 10²¹ V/m² where it is small.", "The remaining notes are on the crystal's structure and ground state.", "In its magnetic order, a distortion strains the crystal by up to 2.0% and shifts atoms by up to 0.07 Å, which is averaged out in the structure that is given.", "The ground state's bands, in r²SCAN, touch or overlap only slightly, and that functional can close a real gap.", "Spin–orbit coupling takes the ground state's density of states at the Fermi level from 0.15 to 0.22 per eV per atom."]}, "run_times": {"this_property": ["r²SCAN single point with electric field gradients, 2 runs (24 atoms, spin-polarised): 48 s (150 k-points) and 5.7 min (360 k-points) on 16 vCPUs.", "r²SCAN single point (24 atoms, 216 k-points, spin-polarised): 3.0 min on 16 vCPUs (Intel Xeon).", "Together these used 2.5 vCPU-hours."]}}